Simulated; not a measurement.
{"formula": "Dy2O3", "space_group": "P-3m1", "property": "point defect", "of": {"defect": "F on O's site", "site": ["O", "2d", "1/3", "2/3", 0.6459]}, "method": {"name": "HSE06 supercell at one k-point, with the atoms held where r²SCAN left them after a search in PBEsol, and corrected for its size", "program": "VASP 6.6.1, with our DFT code for the band gap and the permittivities, and pydefect 0.10.1 for the correction", "known_error": "Twenty donors' levels were 0.13 eV from measured ones on average, but the eight deeper than 0.1 eV were 0.3 off and the worst 1.2."}, "notes": ["Charges from +1 to −1 were calculated, in a supercell of 70 atoms whose images lie 9.7 Å apart. There, at one mean-value k-point, away from Γ, VASP relaxed nine defect structures with PBEsol, and then, with r²SCAN, the best at each charge that the defect held. A relaxation stops, often at its first step in the second functional, once it is predicted to gain under 4 meV more in the first or 8 meV in the second, and that gain is counted. One that runs out of steps may have up to 50 meV left. The size correction (after Kumagai and Oba) uses a static permittivity of 18.4 to 18.8 by axis. Of two sites it is on the one that is lowest at a charge of +1, by 0.01 eV in PBEsol. Its other charges were started only there, and on another site its levels may differ.", "Only the nearest neighbours are listed, so longer bonds may be left out.", "The remaining notes are on the crystal's structure and ground state.", "Dy is calculated as trivalent, with its 4f electrons held in the core, so their moment and levels are left out. Its PAW file is pslibrary's, regenerated with an added f projector that was set by agreement with VASP.", "The gap in r²SCAN is usually too narrow, but the 4f levels that are left out, above all Pr's and Tb's, can really lie inside a wide gap, and make the real one narrower still."], "caution": "Some of these results are doubtful; see the notes after them.", "values": {"host_band_gap_eV": 5.75, "stable_charges": null, "transition_levels": [{"charges": "+1/-1", "above_valence_band_eV": null, "below_conduction_band_eV": null}]}, "structure": {"cell": {"a": 3.656, "c": 5.808}, "sites": [["Dy", "2d", "1/3", "2/3", 0.2491], ["O", "1a", 0, 0, 0], ["O", "2d", "1/3", "2/3", 0.6459]], "relaxed_in": "r²SCAN", "starting_structure": "a calculated one from the Open Quantum Materials Database"}, "ground_state": {"method": "r²SCAN", "program": "our DFT code", "energy_above_hull_meV_per_atom": 44, "magnetic_order_without_4f_moments": "none"}, "notes_on_the_results": {"notes": ["VASP then ran HSE06 on two of the defect's structures and on the perfect cell, with the atoms held. Those are the states that were stable in r²SCAN or might become so, and the hybrid hasn't tested any other charge. The valence-band top is the perfect cell's highest level, moved by r²SCAN's step from its k-point to the true top, and the gap of 5.7 eV is HSE06's by our DFT code. The 4f electrons of Dy are held in the core, so any band edge, level or trapping that they would bring is left out.", "As the Fermi level rises through the gap, the defect's charge seems to go from +1 to −1. (+1/−1) isn't settled: at a charge of 0, the search for a trapped electron found only one that has at most a quarter of its orbital on any one atom, and whose depth this method can't give. Whatever that state's energy, the charges +1 and −1 cross 5.32 eV above the valence-band top and 0.43 eV below the conduction-band bottom, so the donor level is at least that deep. The charge of −1 may not be stable at all, since the state at a charge of 0 may lie lower.", "Counting from the valence-band top, the study from r²SCAN's energies, in the same gap, has (+1/−1) unsettled at 5.31 eV. Not all of that study's levels are settled.", "At a charge of +1, it has 4 Dy at 2.29 to 2.50 Å and 3 O at 2.65 Å, where O had 4 Dy at 2.20 to 2.30 Å and 3 O at 2.71 Å. At a charge of −1, it has 4 Dy at 2.28 to 2.62 Å and 4 O at 2.56 to 2.76 Å, where O had 4 Dy at 2.20 to 2.30 Å and 4 O at 2.71 to 2.95 Å.", "HSE06 often makes so wide a gap too narrow, by a few tenths of an eV or, in the widest, by over 2 eV, so levels may lie further from one edge or both than is given, and one just inside the true gap may be missed.", "The remaining notes are on the crystal's structure and ground state.", "The crystal lies 44 meV per atom above another structure of this formula, one from the Materials Project in space group Ia-3."]}, "run_times": {"this_property": ["Our DFT code, r²SCAN single point (5 atoms, 196 k-points): 5 s on 4 vCPUs (AMD EPYC).", "Our DFT code, HSE06 single point with band energies (5 atoms, 100 k-points, bands at 3 k-points): 19 s on 16 vCPUs (AMD EPYC).", "Our DFT code, r²SCAN single point with band energies (5 atoms, 320 k-points, bands at 4 k-points): 5 s on 4 vCPUs (AMD EPYC).", "Our DFT code, r²SCAN DFPT Γ-point phonons, permittivity and Born charges with their ground state (5 atoms, 196 k-points, 256-point k-mesh for the field's response in a reduced basis, 864-point k-mesh for the sum of the electric susceptibility): 90 s on 4 vCPUs (AMD EPYC).", "pydefect, finite-size charge corrections, 17 runs: 2 to 5 s each on 4 vCPUs, summing to 48 s.", "Its runs, timed or not, include those on the perfect crystal, and the semilocal search for the defect's structures."]}}